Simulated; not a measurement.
{"formula": "Ag2HgGeS4", "space_group": "I-42m", "property": "point defect", "of": {"defect": "interstitial H"}, "method": {"name": "r²SCAN supercell at one k-point, searched from several starting structures in PBEsol, corrected for its size, and set against HSE06's band edges", "program": "VASP 6.6.1, with our DFT code for the band edges and the permittivity, and pydefect 0.10.1 for the correction", "known_error": "Hydrogen's levels were 0.07 eV from measured ones on average in eight semiconductors; formation energies were 0.5 eV off for Schottky and Frenkel pairs, nearly all in halides, and a like calculation of neutral oxygen vacancies was 0.8 eV off."}, "notes": ["H₂ is taken as no richer than at 1000 K and 1 bar, and all else is at 0 K. Steam and hydrogen's other gaseous compounds are counted only as solids at 0 K, so in a crystal that hydrogen reduces easily the true formation energy is higher.", "Only its likeliest places were calculated, so a lower one may have been missed. Only the nearest neighbours are listed, so longer bonds may be left out.", "The remaining notes are on the crystal's structure and ground state.", "r²SCAN puts Cu's and Ag's filled d levels too high, so such a compound's gap is typically 0.6 to 1.1 eV too narrow, and can close."], "caution": "Some of these results are doubtful; see the notes after them.", "structure": {"cell": {"a": 5.627, "c": 11.701}, "sites": [["Ag", "4d", 0, 0.5, 0.25], ["Hg", "2a", 0, 0, 0], ["Ge", "2b", 0, 0, 0.5], ["S", "8i", 0.2232, 0.2232, 0.3837]], "relaxed_in": "r²SCAN", "starting_structure": "a calculated one from the Alexandria database"}, "values": {"host_band_gap_eV": 1.23, "stable_charges": [1, 0], "transition_levels": [{"charges": "+1/0", "above_valence_band_eV": 1.22, "below_conduction_band_eV": 0.01, "kind": "shallow donor"}], "formation_energy_with_fermi_level_at_valence_band_top_eV": {"+1": 0.2, "0": 1.42, "-1": 3.3}, "formation_energy_with_fermi_level_in_mid_gap_eV": 0.82, "growth_for_these_energies": {"favours_the_defect": "most", "chemical_potentials_from_elements_at_0_K_eV": {"H": -0.71}, "in_equilibrium_with": ["H₂ gas at 1000 K and 1 bar"]}}, "ground_state": {"method": "r²SCAN", "program": "our DFT code", "energy_above_hull_meV_per_atom": 11, "magnetic_order": "none"}, "notes_on_the_results": {"notes": ["Charges from +1 to −1 were calculated, in a supercell of 48 atoms whose images lie 10.6 Å apart. There, at one mean-value k-point, away from Γ, VASP relaxed eleven defect structures with PBEsol, and then, with r²SCAN, the best at each charge that the defect held. A relaxation stops, often at its first step in the second functional, once it is predicted to gain under 4 meV more in the first or 8 meV in the second, and that gain is counted. One that runs out of steps may have up to 50 meV left. The size correction (after Kumagai and Oba) uses a static permittivity of 10.2 to 15.4 by axis, from our DFT code's perturbation theory with r²SCAN. That functional gives this crystal a direct gap of only 0.55 eV, so the permittivity is a rough one, from a coarse k-mesh that avoids the points of high symmetry.", "Aligned by the mean electrostatic potential, HSE06's valence-band top lies 0.46 eV below r²SCAN's, and its conduction-band bottom 0.23 eV above r²SCAN's, whose gap is 0.54 eV with the supercell's settings. These values leave out spin–orbit coupling, which narrows the ground state's gap by 0.03 eV. Unless it is said below, a deep level stays put while those edges move, so its depth changes by that edge's shift.", "The level (+1/0) is shallow: no deeper state of its electron was found by a search that began in PBEsol, and a hydrogen-like model with a calculated band mass of 0.14 free-electron masses binds it by roughly 0.011 eV. No negative state was found to be stable in the gap (though the crossing (+1/−1) lies only 0.32 eV inside the conduction band).", "At a charge of +1, it has 1 S at 1.36 Å, and one Ag atom has moved 0.8 Å away from it.", "At a charge of −1 it or the atoms near it can rearrange, but the best such structure that was found misses being stable by 0.65 eV where it comes nearest: it has 1 Ge at 1.54 Å, and one Ge atom has moved 0.7 Å towards it.", "These further numbers aren't settled. A state at a charge of 0 isn't counted, since some of the charge is in a band. If it is counted, then by r²SCAN's own states, at +1, 0 and −1, (+1/0) lies 0.80 eV inside the conduction band. A carrier in a wide orbital is counted from its band edge there, and moves with it from r²SCAN to HSE06. The energy of so spread an electron depends on the cell. At its one k-point, the perfect crystal's lowest empty level lies 1.00 eV above the conduction-band bottom.", "The remaining notes are on the crystal's structure and ground state.", "The crystal lies 11 meV per atom above another structure of this formula, one from the Materials Project in space group Pc."]}, "run_times": {"this_property": ["Our DFT code, HSE06 single point with band energies (8 atoms, 75 k-points, bands at 3 k-points): 53 s on 16 vCPUs (AMD EPYC).", "Our DFT code, r²SCAN single point with band energies (8 atoms, 5×5×5 k-mesh, bands at 4 k-points): 11 s on 4 vCPUs (AMD EPYC).", "Our DFT code, r²SCAN DFPT permittivity and Born charges with their ground state (8 atoms, 75 k-points): 4.5 min on 4 vCPUs (AMD EPYC).", "Our DFT code, r²SCAN DFPT Γ-point phonons with their ground state (8 atoms, 75 k-points): 8.2 min on 16 vCPUs (AMD EPYC).", "pydefect, finite-size charge corrections, 12 runs: 2 to 3 s each on 4 vCPUs (AMD EPYC), summing to 26 s.", "Its runs, timed or not, include those on the perfect crystal, and any on an element, but not those behind its hull of competing phases."]}}